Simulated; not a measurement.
{"formula": "C20H24BrNO3", "space_group": "P1", "property": "effective masses", "method": {"name": "r²SCAN+rVV10 without spin–orbit coupling or phonons, as the bare bands' conductivity masses, averaged over each edge's carriers at 300 K", "program": "The DFT code and BoltzTraP2 26.3.1"}, "notes": ["A carrier's mass is the harmonic mean over directions.", "The distance to the next band is the least at one k-point, among the states within 0.1 eV of the edge.", "A density-of-states mass gives the effective density of states at 300 K, and can lie under the conductivity mass where a band isn't parabolic.", "Values are capped at 50 mₑ. A heavier mass is only rough, and the interpolation's noise can make it far too light.", "Coordinates of k are in the reciprocal axes of the conventional cell.", "The remaining notes are on the crystal's structure and ground state.", "In a crystal of molecules, the gap in r²SCAN+rVV10 was typically 35 to 45% narrower than by G₀W₀ in our tests."], "values": {"electron_mass_mₑ": 8.6, "electron_masses_by_direction_mₑ": {"at 21° from a": 4.6, "at 16° from [110]": 7.6, "normal to the ab plane": "over 50"}, "electron_density_of_states_mass_mₑ": 5.2, "effective_density_of_conduction_states_at_300_K_per_cm3": 3e+20, "conduction_bottom_at": "zone-boundary point k = (0, 0.5, −0.5)", "distance_to_the_next_conduction_band_eV": 0.32, "hole_mass_mₑ": 5.2, "hole_masses_by_direction_mₑ": {"along a": 1.7, "at 21° from [01−1]": "over 50", "at 36° from [011]": "over 50"}, "hole_density_of_states_mass_mₑ": 8.4, "effective_density_of_valence_states_at_300_K_per_cm3": 6.1e+20, "valence_top_at": "zone-boundary point k = (0.5, −0.5, 0)", "distance_to_the_next_valence_band_eV": 0.2}, "structure": {"cell": {"a": 4.95, "b": 5.403, "c": 17.38, "alpha": 99.06, "beta": 93.09, "gamma": 100.44}, "sites": [["C", "1a", 0, 0, 0], ["C", "1a", -0.0076, 0.9726, 0.5413], ["C", "1a", 0.0329, 0.1124, 0.6174], ["C", "1a", 0.06, 0.2915, 0.8981], ["C", "1a", 0.1227, 0.7649, 0.522], ["C", "1a", 0.2029, 0.0453, 0.6733], ["C", "1a", 0.2938, 0.6967, 0.5773], ["C", "1a", 0.3294, 0.8377, 0.6524], ["C", "1a", 0.3923, 0.8293, 0.3233], ["C", "1a", 0.5366, 0.2292, 0.4247], ["C", "1a", 0.632, 0.0362, 0.3613], ["C", "1a", 0.6902, 0.2378, 0.2417], ["C", "1a", 0.7394, 0.5291, 0.1396], ["C", "1a", 0.7987, 0.8329, 0.0426], ["C", "1a", 0.7982, 0.1674, 0.3051], ["C", "1a", 0.8192, 0.0467, 0.4826], ["C", "1a", 0.8586, 0.1313, 0.9426], ["C", "1a", 0.8719, 0.3782, 0.1915], ["C", "1a", 0.9154, 0.4263, 0.8422], ["C", "1a", 0.942, 0.6987, 0.0987], ["H", "1a", 0.0621, 0.5493, 0.8132], ["H", "1a", 0.0784, 0.8417, 0.1425], ["H", "1a", 0.0759, 0.5847, 0.0672], ["H", "1a", 0.0899, 0.6533, 0.4639], ["H", "1a", 0.1374, 0.1442, 0.0433], ["H", "1a", 0.1324, 0.883, 0.9687], ["H", "1a", 0.1845, 0.1682, 0.8659], ["H", "1a", 0.206, 0.4328, 0.94], ["H", "1a", 0.2345, 0.1513, 0.7323], ["H", "1a", 0.2633, 0.9087, 0.2846], ["H", "1a", 0.2682, 0.7531, 0.3669], ["H", "1a", 0.3965, 0.5372, 0.5621], ["H", "1a", 0.4682, 0.6735, 0.2892], ["H", "1a", 0.4695, 0.2089, 0.227], ["H", "1a", 0.5909, 0.3903, 0.0974], ["H", "1a", 0.6075, 0.6386, 0.1739], ["H", "1a", 0.6665, 0.9487, 0.0746], ["H", "1a", 0.6582, 0.6899, -0.0005], ["H", "1a", 0.7151, 0.9878, 0.9006], ["H", "1a", 0.731, 0.2533, 0.9739], ["H", "1a", 0.7811, 0.2877, 0.7971], ["H", "1a", 0.7864, 0.5454, 0.8738], ["H", "1a", 0.9299, 0.2723, 0.632], ["H", "1a", 1.0192, 0.2187, 0.3207], ["O", "1a", 0.1173, 0.3707, 0.1915], ["O", "1a", 0.367, 0.3576, 0.4124], ["O", "1a", 0.8142, 0.9259, 0.409], ["N", "1a", 0.6684, 0.2216, 0.4958], ["Br", "1a", 0.5526, 0.7356, 0.7291]], "relaxed_in": "r²SCAN+rVV10", "starting_structure": "a measured one from the Crystallography Open Database"}, "ground_state": {"method": "r²SCAN+rVV10", "program": "dft", "energy_above_hull_meV_per_atom": 188, "magnetic_order": "none"}, "notes_on_the_results": {"notes": ["Electrons, whose edge lies at the zone-boundary point k = (0, 0.5, −0.5): 4.57 mₑ at 21° from a, 7.62 at 16° from [110] and 21000 normal to the ab plane, with a harmonic mean of 8.57. Their density-of-states mass, with all bands and valleys, is 5.19 mₑ. At the edge's own wavevector, the next band lies 0.51 eV higher. Among the states within 0.1 eV of the edge, that vertical distance falls to about 0.32 eV.", "Holes, whose edge lies at the zone-boundary point k = (0.5, −0.5, 0): 1.73 mₑ along a, 1100 at 21° from [01−1] and 8700 at 36° from [011], with a harmonic mean of 5.17. Their density-of-states mass, with all bands and valleys, is 8.43 mₑ. At the edge's own wavevector, the next band lies 0.20 eV lower. Among the states within 0.1 eV of the edge, that vertical distance is no smaller.", "The remaining notes are on the crystal's structure and ground state.", "Its volume ends 9% smaller than in the measured structure from which it began. The calculation leaves out thermal and zero-point expansion."], "on_the_method": {"known_error": "We have no test on crystals of molecules or on bands as narrow as its electrons' and holes', whose masses depend strongly on the functional, and whose real carriers often hop as small polarons."}}, "run_times": {"this_property": ["r²SCAN+rVV10 single point with band energies, 4 runs (49 atoms, 24 k-points): from 24 s (bands at 71 k-points) to 82 s (bands at 320 k-points) on 16 vCPUs, summing to 3.7 min.", "BoltzTraP2, band interpolation and Boltzmann transport (49 atoms, 5 bands, 291 irreducible k-points): 3 s on 4 vCPUs (Intel Xeon).", "Together these used 60 vCPU-minutes."]}}